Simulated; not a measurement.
{"formula": "LiReO3", "space_group": "R3c", "property": "a calculation that gave no result", "of": {"calculation": "magnetocrystalline anisotropy", "settings": {"functional": "r2SCAN", "self-consistent": false}}, "method": {"name": "magnetocrystalline anisotropy, for the crystal as relaxed in r²SCAN", "program": "dft"}, "notes": ["The remaining notes are on the crystal's structure and ground state.", "Without a U, r²SCAN can turn an insulating oxide or halide with moments into a metal.", "The magnetic orders were compared without spin–orbit coupling, which is strong on Re, and can change which is lowest.", "r²SCAN can give a metal moments that are too large, or that the real one lacks, and can choose the wrong order."], "caution": "The crystal's structure or ground state is in some doubt; see the notes after the results.", "structure": {"cell": {"a": 5.067, "c": 13.508}, "sites": [["Li", "6a", 0, 0, 0], ["Re", "6a", 0, 0, 0.2151], ["O", "18b", 0.0512, 0.3379, 0.295]], "relaxed_in": "r²SCAN", "starting_structure": "a calculated one from the Materials Project"}, "ground_state": {"method": "r²SCAN", "program": "dft", "energy_above_hull_meV_per_atom": 65, "magnetic_order": "antiferromagnetic"}, "notes_on_the_results": {"notes": ["The anisotropy is not settled, since the spins' response to spin–orbit coupling could not be solved.", "The remaining notes are on the crystal's structure and ground state.", "In its magnetic order, a distortion strains the crystal by up to 0.4% and shifts atoms by up to 0.02 Å, which is averaged out in the structure that is given."]}, "run_times": {"this_calculation": ["r²SCAN single point with force-theorem magnetic anisotropy, stopped by an error (20 atoms, 200 k-points, spin-polarised): 1.8 min on 16 vCPUs (AMD EPYC)."]}}